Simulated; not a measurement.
{"film": "Ir", "face": "Ir(211)", "precursor": "Ir(acac)(CO)2", "co_reactants": ["O2"], "abbreviations": {"Hacac": "acetylacetone (enol), C5H8O2", "acac": "acetylacetonate, C5H7O2"}, "about": "A calculated cycle of thermal atomic layer deposition (ALD), in growth on one face of the film itself, so it says nothing of nucleation on another material. Its values are calculated, and use a measurement only where they say so. The precursor and the process may never have been tried, and volatility wasn't calculated. * marks an adsorbed species, (g) a gas and (s) a solid. Formulas show which atoms are joined, and no multiple bonds.", "caveat": "In rev-vdW-DF2's tests of this slab with Cl, CO and an adatom, a finer k-mesh than the energies' moved an energy of adsorption by up to 0.008 eV (0.4%), a wider cell (where the site was the same) by 0.009 eV (0.5%), and more held layers by 0.02 eV (1.2%), where the percentages are of those energies' mean size.", "series": ["Thermal ALD on Ir(211) with O2, in which the metal's precursor changes", "Thermal ALD on Ir(211) from Ir(acac)(CO)2, in which the co-reactant changes", "Thermal ALD from Ir(acac)(CO)2 and O2, in which the film or its face changes"], "conditions": "Ir(acac)(CO)2 at 10 Pa for 2 s, then O2 at 100 Pa for 10 s, each followed by 5 s in vacuum.", "method": {"slab": "The slab was cut from the crystal at rev-vdW-DF2's lattice (a = 3.859 Å), and is 8.5 Å thick, with its lowest 50% of atoms held. It has (111) terraces three atoms wide, between (100) steps.", "dft": "Plane-wave PAW DFT in our DFT code. Each adsorbed fragment and each step was calculated alone on a slab about 11 to 14 Å wide. Learned potentials proposed poses and paths, and rev-vdW-DF2 gave the structures and the adsorbates' harmonic vibrations. r²SCAN+rVV10, optB88-vdW and RPBE are single points on those. optB88-vdW is close kin to rev-vdW-DF2, so their agreement shows little. RPBE has no dispersion, and can leave a molecule unbound on those structures, which acts as a false barrier to its landing, so its kinetics means little for bulky precursors.", "network": "The steps were listed by rule: the loss of each ligand, the scissions of small fragments, chosen transfers of H and of ligands, and the ways to volatile products. A step outside that list may be faster. A metal complex or silane that any of our cycles doses is taken only in the pose in which it lands, even where a step makes it on the face. Some have a form that is lower by 0.2 to about 2 eV, so such a step can be far too slow. A larger ligand breaks down only by the one or two routes that a rough search with the learned potential PET-MAD found easiest, and takes H in one order. That choice matters: for one Ru precursor, adding other cycles' carbon fragments cut the growth 7 to 600 times, and the precursor's own deposition thousands of times.", "rates": "Harmonic transition-state theory, on the adsorbates' own modes less a saddle's lowest, with those under 50 cm⁻¹ raised to that, and ideal gases with their full entropy. There's no tunnelling, and equivalent paths count once. Diffusion and a molecule's landing in its adsorbed state are assumed to have no barrier. An atom joins or leaves a solid, with no barrier, as a bare adatom. On a flat face a lone one usually lies well above the solid, so the last ligand may leave more easily at a real step or island. A metal atom can also do so with one of the face's O, as at a kink, and in a further run with one halogen. Either can give etching, which may or may not be real. Where DFT's layers of a compound film's own elements, or of Al or Zn, gather into islands, atoms also pass straight between those and the solids, which can speed etching as well as growth, though a step's values are a lone adatom's. Other atoms first have to leave theirs.", "simulation": "Our own mean-field rate equations, with 15 sites a nm² and nothing fitted to measurements, ran from the clean face for up to 100 cycles. Residues can go on building up for thousands, so even a growth that isn't marked as still changing may later fall, or stop. By-products never return, one with a metal, Si or B but no C or H leaves no faster than its vapour pressure in that functional allows (where it isn't also a reactant, and the calculated solids and 100 Pa of O2 can make it up; RPBE's is often many powers of ten above the others', and can give false etching), and the face keeps its structure. In a cycle, residues stay on top and block the face, and a solid that their chemical potentials favour is only noted. The precursor was also run by itself, on the steps that all its cycles on this face share, and once more with its metal's carbides, nitrides, oxides and phosphides free to grow and one atomic layer of the film within reach. Any carbon of its own can also become graphite, with no barrier, in a third such run, and in no other. In those three its own O, and its N except on a nitride, are crowded as its other fragments are. No other solid has a surface of its own, so the model can miss the growth of an oxide that ends a real window. The cycles ended sooner only where they repeated exactly, or were very slow to integrate. Any others are marked as still changing if their deposit varied by over 5% plus 0.005 atoms a nm² in the last 30, unless they swing. A swing's mean can depend on the time steps. Bare foreign adatoms that are under 1e-20 a site name no solid, unless the face also holds islands of them, or bare carbon chains.", "crowding": "A fragment's binding weakens as in DFT's layers of it, or of one with the same two or more atoms other than H, and steeply beyond the densest, which a small cell can make too sharp for a large ligand. Any other, and NH3, is raised by the layer's spreading pressure times its van der Waals footprint, and if it's volatile by at most its binding. Any attraction in DFT's layers is left out, unless single atoms gather into islands. A gas with a calculated vapour pressure counts as volatile above 1e-4 Pa, a sharp switch that can itself start or stop the growth. Only this cycle's own layers lend their curves, so another cycle on this face may crowd the same fragment differently. A molecule that may lie on top of the layer takes almost no room, so one that evaporates slowly can pile up past a layer. A metal complex's saddle is raised as its reactants are, and any other by the mean of its two sides. There are no hydrogen bonds between unlike species, so NH3 and H2O are hindered too much. In 5678 of our rev-vdW-DF2 calculations of a fragment or a saddle in a layer of another, made after this rule was chosen, the mean rise was 0.52 eV, and 0.80 eV by this rule, whose mean error was 0.50 eV (77% of the rises' mean size). 40% of those layers were of O, CO, Cl or F, and 75% on pure metals. A full layer can jam, since a step's products need their whole size in it, which can give a false lack of growth. Growth can be very sensitive to those sizes: making one residue 7% smaller cut one cycle's a hundredfold, and giving fragments that differ only in H their own sizes, in place of one, moved some onsets by over 200 K, in several functionals alike. The model also assumes that H crowds only H, that bare metal atoms crowd only each other, that a co-reactant's own O, N, halogen, Si, B, Al or Zn species crowd only each other (but for O beside a halide or oxide precursor), and that all the rest crowd each other. In DFT's layers those groups do crowd each other. The assumption stands in for a real layer's defects and for reactions on top of it, so the groups' amounts can add up to more than a real face holds. One further run has a single group. Where a layer was calculated in two cells, and its lone fragment binds more strongly in the wider one than in the narrower, that gain is left out, as is any smaller repulsion."}, "checks_against_measurements": ["This model missed our pass mark against published processes (70% of each outcome right, and temperatures within 50 K, better than guessing their median and 75% in order). So did an earlier version, whose cases guided its changes. It ran at its own doses, on flat faces, and is fitted to no case, but wasn't built blind to any. Growth counted, self-limited or not, at any temperature that the paper tried, unless one foreign solid stayed favoured. The figures are rev-vdW-DF2's. Its new cases are too few for a pass. Of 6 processes that grew the metal, it grew it in 3, but all of those are just old cases with one more dose. In 6 that grew an oxide or a nitride, it grew no metal, but nothing else either. For 7 precursors, its temperatures of decomposition were a mean 219 K from the published ones (42% of the absolute temperature; +162 K with its sign), or 120 K (23%; +40 K) if their carbon can become graphite, against 85 K for guessing their median. Many of the published ones are only upper bounds, and one is disputed. On the old cases, which are no test of the changes, it grew the metal in 19 of the 24 that did (RPBE in 4, and rev-vdW-DF2 in 2 if every adsorbate crowds every other), and wrongly in 3 of the 11 that didn't. It was off by 78 K (16%; +58 K) in 18 lowest reported temperatures of growth, against 47 K for guessing, and by 267 K (50%; +255 K) in 8 of decomposition, or 126 K (24%; +37 K) with graphite, against 86 K. Temperatures outside 50 to 650 °C count as those ends, and without graphite 9 of the 15 precursors didn't decompose below 650 °C. Most of the processes that grew the metal burn the ligands of Ru, Rh or Ir, and none confirms the model's growth from a chloride, or of a silicide or an aluminide.", "Against the tabulated enthalpies of 26 whole reactions of 12 precursors (halides, carbonyls and RuO₄), for each molecule of precursor, the mean absolute error was 1.57 eV (47% of the mean size) in rev-vdW-DF2, 1.59 (47%) in r²SCAN+rVV10, 1.94 (57%) in optB88-vdW and 1.76 (52%) in RPBE. Every one was too far uphill in every method, so the methods' spread doesn't show this error. VASP repeated three of them in all but RPBE, and was a further 0.05 to 0.36 eV uphill (2% to 13% of the error). In rev-vdW-DF2, 93 differences between them of over 0.3 eV (5.1 on average) were 15% off, and 95% had the right sign. So rev-vdW-DF2 missed our pass mark (0.5 eV and 15%). For 3 that burn two precursors' ligands, the mean absolute error was 5.53 eV (8.9% of the mean size) in rev-vdW-DF2, 4.46 (7.1%) in r²SCAN+rVV10, 5.67 (9.1%) in optB88-vdW and 4.88 (7.8%) in RPBE. So rev-vdW-DF2 missed our pass mark (the same).", "Against 15 barriers of small molecules on Ru, Rh, Ir and NiAl, derived from measurements (three are those of functionals that match molecular beams, one of them RPBE), the mean absolute error was 0.41 eV (46% of the mean size) in rev-vdW-DF2, 0.50 (55%) in r²SCAN+rVV10, 0.35 (39%) in optB88-vdW and 0.16 (18%) in RPBE. On average rev-vdW-DF2 put the 7 from the gas 0.56 eV (77%) too low, the 5 splittings on the surface 0.29 eV (31%) too low and the 3 recombinations 0.28 eV (22%) too high. In rev-vdW-DF2, 29 differences between them of over 0.2 eV (0.87 on average) were 58% off, and 86% had the right sign. So rev-vdW-DF2 missed our pass mark (0.2 eV and 25%, with differences under 50% off and 85% right in sign). RPBE met it. Trends between faces are barely tested. No measured case had a halogen, a precursor or a large ligand, or was on Mo or a silicide.", "Against 9 binding energies of H, O and small molecules on Ru, Rh and Ir, derived from measurements, the mean absolute error was 0.33 eV (29% of the mean size) in rev-vdW-DF2, 0.49 (43%) in r²SCAN+rVV10, 0.33 (29%) in optB88-vdW and 0.29 (25%) in RPBE. In rev-vdW-DF2, all of them were too strong. RPBE's error is mostly that of NH₃ and two alkanes, which it binds too weakly or not at all. In rev-vdW-DF2, 7 differences between them of over 0.2 eV (0.61 on average) were 25% off, and 100% had the right sign. So rev-vdW-DF2 missed our pass mark (0.2 eV and 25%, with differences under 50% off and 85% right in sign). Trends between faces are barely tested. No measured case had a halogen, a precursor or a large ligand, or was on Mo or a compound."], "this_network": {"fragments": 71, "steps": {"with a saddle": 132, "with no saddle on their lowest proposed path": 2, "with an estimated top": 2}, "layers": 11}, "how_steps_are_given": "Each functional's list is the reaction energy and the barrier (electronic, in eV), and log10 of the rate constant per second at 200, 300 and 400 °C. All are for the bare face, and count from reactants that lie apart, so crowding changes them. A rate is the constant times each reactant's coverage, and a landing's is for one site at its dose's pressure. The bonds and the prefactor are rev-vdW-DF2's, and the prefactor goes with the electronic barrier at 300 °C. The lists of fastest steps rank only scissions, chosen transfers and desorption, and not additions or most other reverse steps, which may be faster.", "cycle": {"simulation": "rev-vdW-DF2's at 300 °C", "outcome": "self-limited growth", "its last cycle's balance for each Ir atom, to two figures, without traces but with side reactions, which an endless supply of gas can make huge": "Ir(acac)(CO)2(g) + 3 O2(g) → Ir(s) + 0.24 CH2CO(g) + 2.6 CO2(g) + 3.8 CO(g) + 2.6 H2(g) + 0.62 H2O(g)", "route": "One closed route along that cycle's net flows, for one unit of Ir. Others run beside it, so its net reaction needn't be the balance.", "net": {"reaction": "Ir(acac)(CO)2(g) + 3/2 O2(g) → Ir(s) + 7 CO(g) + 7/2 H2(g)", "electronic energy, and free energy at 200, 300 and 400 °C with each gas at 1 bar, in eV": {"rev-vdW-DF2": [2.25, -4.27, -5.41, -6.54], "r²SCAN+rVV10": [3.04, -3.48, -4.62, -5.76], "optB88-vdW": [1.95, -4.57, -5.7, -6.84], "RPBE": [1.57, -4.95, -6.09, -7.22]}, "agreement": "The functionals agree on the sign at 300 °C, where they differ by up to 1.47 eV, or 27% of its mean size.", "by_other_methods": {"about": "Enthalpy at 298 K, partly from measurement. The gases and the solid's free atoms are in each method, in Gaussians, with rev-vdW-DF2's vibrations. The atoms condense by their elements' measured enthalpies of sublimation (CRC Handbook, 2000), and a compound forms from its elements in rev-vdW-DF2. It has no spin–orbit coupling, whose lowering of a heavy atom would put deposition further downhill. No rate or simulation uses it. Against the tabulated enthalpies of 12 reductions of gaseous halides and oxides by H₂, the mean absolute error was 0.46 eV (20% of the mean size) in ωB97M-V, 0.55 (23%) in ωB97M(2) and 0.35 (15%) in CCSD(T). So ωB97M-V missed our pass mark (0.5 eV and 15%). On the 26 reactions by which the slabs' methods were checked, the mean absolute error was 0.72 eV (21% of the mean size) in ωB97M-V, 0.85 (25%) in ωB97M(2) and 0.32 (9.4%) in CCSD(T). On the 3 that burn ligands, the mean absolute error was 1.68 eV (2.7% of the mean size) in ωB97M-V, 1.68 (2.7%) in ωB97M(2) and 0.32 (2.1%) in CCSD(T) (on the 1 that gave a value). No scored case had Rh or Ir.", "enthalpy_at_25_°C_eV": {"CCSD(T)": -1.1, "ωB97M-V": -0.93, "ωB97M(2)": -0.31}}}, "doses": [{"dose": "Ir(acac)(CO)2", "sum": "Ir(acac)(CO)2(g) + IrO3* → 2 Ir(s) + 7 CO(g) + 7/2 H2(g)", "steps": [{"step": "Ir(acac)(CO)2(g) → Ir(acac)(CO)2*", "rev-vdW-DF2": [-4.36, 0.0, 3.6, 3.6, 3.6], "r²SCAN+rVV10": [-5.1, 0.0, 3.6, 3.6, 3.6], "optB88-vdW": [-4.24, 0.0, 3.6, 3.6, 3.6], "RPBE": [-1.97, 0.0, 3.6, 3.6, 3.6]}, {"step": "Ir(acac)(CO)2* → Ir(CO)2* + acac*", "rev-vdW-DF2": [-0.71, 0.06, 12.4, 12.5, 12.5], "r²SCAN+rVV10": [-0.69, 0.1, 11.9, 12.1, 12.2], "optB88-vdW": [-0.63, 0.04, 12.6, 12.7, 12.7], "RPBE": [-1.01, 0.0, 13.0, 13.1, 13.1], "bonds_at_the_saddle": "Ir–O 2.85 Å", "log10_prefactor": 13.0}, {"step": "acac* → CH3C(CH)O* + CH3CO*", "rev-vdW-DF2": [-0.55, 0.65, 6.5, 7.7, 8.5], "r²SCAN+rVV10": [-0.6, 0.68, 6.2, 7.4, 8.3], "optB88-vdW": [-0.56, 0.64, 6.7, 7.8, 8.6], "RPBE": [-0.72, 0.66, 6.5, 7.6, 8.5], "bonds_at_the_saddle": "C–C 2.10 Å", "log10_prefactor": 13.4}, {"step": "CH3C(CH)O* → CH3CO* + CH*", "rev-vdW-DF2": [-0.5, 1.0, 2.5, 4.3, 5.5], "r²SCAN+rVV10": [-0.59, 1.05, 2.0, 3.9, 5.2], "optB88-vdW": [-0.44, 1.09, 1.6, 3.5, 4.9], "RPBE": [-0.51, 1.11, 1.4, 3.4, 4.7], "bonds_at_the_saddle": "C–C 1.78 Å", "log10_prefactor": 13.1}, {"step": "Ir(CO)2* → Ir(CO)* + CO*", "rev-vdW-DF2": [-0.34, 0.08, 12.1, 12.2, 12.3], "r²SCAN+rVV10": [-0.41, 0.05, 12.3, 12.4, 12.5], "optB88-vdW": [-0.35, 0.06, 12.2, 12.3, 12.4], "RPBE": [-0.48, 0.05, 12.4, 12.5, 12.5], "bonds_at_the_saddle": "Ir–C 2.37 Å", "log10_prefactor": 12.9}, {"step": "IrO3* → IrO2* + O*", "rev-vdW-DF2": [-1.4, 0.36, 9.1, 9.7, 10.2], "r²SCAN+rVV10": [-1.52, 0.43, 8.3, 9.1, 9.7], "optB88-vdW": [-1.39, 0.35, 9.1, 9.8, 10.3], "RPBE": [-1.37, 0.29, 9.8, 10.3, 10.7], "bonds_at_the_saddle": "Ir–O 2.78 Å", "log10_prefactor": 12.9}, {"step": "CH3CO* → CH2CO* + H*", "times": "2", "rev-vdW-DF2": [0.04, 1.0, 3.5, 5.1, 6.2], "r²SCAN+rVV10": [0.0, 0.93, 4.3, 5.7, 6.8], "optB88-vdW": [0.1, 1.11, 2.3, 4.1, 5.4], "RPBE": [0.13, 1.13, 2.2, 4.0, 5.3], "bonds_at_the_saddle": "C–H 1.49 Å", "log10_prefactor": 13.9}, {"step": "CH2CO* → CO* + CH2*", "times": "2", "rev-vdW-DF2": [-1.27, 0.03, 12.3, 12.3, 12.3], "r²SCAN+rVV10": [-1.44, 0.0, 12.6, 12.6, 12.6], "optB88-vdW": [-1.28, 0.05, 12.1, 12.2, 12.2], "RPBE": [-1.38, 0.02, 12.4, 12.4, 12.4], "bonds_at_the_saddle": "C–C 1.54 Å", "log10_prefactor": 12.6}, {"step": "IrO2* → IrO* + O*", "rev-vdW-DF2": [-0.89, 0.36, 9.4, 10.1, 10.6], "r²SCAN+rVV10": [-0.86, 0.49, 8.0, 9.0, 9.6], "optB88-vdW": [-0.9, 0.35, 9.5, 10.2, 10.6], "RPBE": [-1.19, 0.12, 12.0, 12.2, 12.4], "bonds_at_the_saddle": "Ir–O 2.44 Å", "log10_prefactor": 13.3}, {"step": "Ir(CO)* → Ir* + CO*", "rev-vdW-DF2": [-0.03, 0.45, 8.0, 8.8, 9.3], "r²SCAN+rVV10": [-0.07, 0.46, 7.9, 8.7, 9.3], "optB88-vdW": [-0.03, 0.46, 7.8, 8.6, 9.2], "RPBE": [-0.01, 0.52, 7.1, 8.1, 8.8], "bonds_at_the_saddle": "Ir–C 2.41 Å", "log10_prefactor": 12.7}, {"step": "IrO* → Ir(s) + O*, as at a kink, with no saddle by assumption", "reaction_energy_eV": {"rev-vdW-DF2": -0.42, "r²SCAN+rVV10": -0.43, "optB88-vdW": -0.41, "RPBE": -0.21}}, {"step": "CH2* → CH* + H*", "times": "2", "rev-vdW-DF2": [-0.4, 0.49, 8.3, 9.0, 9.6], "r²SCAN+rVV10": [-0.51, 0.47, 8.5, 9.3, 9.8], "optB88-vdW": [-0.3, 0.57, 7.5, 8.4, 9.0], "RPBE": [-0.27, 0.56, 7.5, 8.4, 9.1], "bonds_at_the_saddle": "C–H 1.22 Å", "log10_prefactor": 13.4}, {"step": "CH* → C* + H*", "times": "3", "rev-vdW-DF2": [0.05, 0.94, 4.4, 6.0, 7.1], "r²SCAN+rVV10": [-0.08, 0.89, 4.9, 6.4, 7.4], "optB88-vdW": [0.09, 0.99, 3.9, 5.5, 6.7], "RPBE": [0.12, 0.99, 3.9, 5.5, 6.7], "bonds_at_the_saddle": "C–H 1.51 Å", "log10_prefactor": 14.2}, {"step": "C* + O* → CO*", "times": "3", "rev-vdW-DF2": [-0.77, 1.3, -0.9, 1.5, 3.2], "r²SCAN+rVV10": [-0.7, 1.4, -1.9, 0.7, 2.5], "optB88-vdW": [-0.83, 1.34, -1.3, 1.1, 2.9], "RPBE": [-1.08, 1.45, -2.5, 0.2, 2.1], "bonds_at_the_saddle": "C–O 1.97 Å", "log10_prefactor": 13.0}, {"step": "CO* → CO(g)", "times": "7", "rev-vdW-DF2": [2.45, 2.45, -9.7, -5.3, -2.3], "r²SCAN+rVV10": [2.71, 2.71, -12.5, -7.6, -4.2], "optB88-vdW": [2.4, 2.4, -9.1, -4.8, -1.9], "RPBE": [2.14, 2.14, -6.4, -2.6, 0.1], "log10_prefactor": 16.2}, {"step": "2 H* → H2*, with no saddle by assumption", "times": "7/2", "note": "Many starts of H2* fell apart as they relaxed on the learned potential PET-MAD, so the simulation lets it split and rejoin with no saddle, beside any path that has one. DFT didn't test that.", "reaction_energy_eV": {"rev-vdW-DF2": 1.48, "r²SCAN+rVV10": 1.76, "optB88-vdW": 1.35, "RPBE": 1.31}}, {"step": "H2* → H2(g)", "times": "7/2", "rev-vdW-DF2": [0.06, 0.06, 11.6, 11.6, 11.5], "r²SCAN+rVV10": [0.07, 0.07, 11.5, 11.5, 11.4], "optB88-vdW": [0.07, 0.07, 11.4, 11.4, 11.4], "RPBE": [-0.02, 0.0, 12.4, 12.2, 12.1], "log10_prefactor": 12.1}, {"step": "Ir* → Ir(s)", "reaction_energy_eV": {"rev-vdW-DF2": -0.52, "r²SCAN+rVV10": -0.51, "optB88-vdW": -0.49, "RPBE": -0.47}}]}, {"dose": "O2", "sum": "Ir(s) + 3/2 O2(g) → IrO3*", "steps": [{"step": "O2(g) → O2*", "times": "3/2", "rev-vdW-DF2": [-2.56, 0.0, 5.2, 5.1, 5.1], "r²SCAN+rVV10": [-2.52, 0.0, 5.2, 5.1, 5.1], "optB88-vdW": [-2.58, 0.0, 5.2, 5.1, 5.1], "RPBE": [-1.97, 0.0, 5.2, 5.1, 5.1]}, {"step": "O2* → 2 O*", "times": "3/2", "rev-vdW-DF2": [-2.69, 0.01, 13.0, 13.0, 13.0], "r²SCAN+rVV10": [-2.9, 0.04, 12.7, 12.8, 12.8], "optB88-vdW": [-2.71, 0.0, 13.0, 13.1, 13.1], "RPBE": [-2.59, 0.0, 13.0, 13.1, 13.1], "bonds_at_the_saddle": "O–O 1.54 Å", "log10_prefactor": 13.1}, {"step": "Ir(s) + O* → IrO*, as at a kink, with no saddle by assumption", "reaction_energy_eV": {"rev-vdW-DF2": 0.42, "r²SCAN+rVV10": 0.43, "optB88-vdW": 0.41, "RPBE": 0.21}}, {"step": "IrO* + O* → IrO2*", "rev-vdW-DF2": [0.89, 1.26, -0.7, 1.7, 3.3], "r²SCAN+rVV10": [0.86, 1.35, -1.7, 0.8, 2.6], "optB88-vdW": [0.9, 1.25, -0.6, 1.7, 3.3], "RPBE": [1.19, 1.31, -1.2, 1.2, 2.9], "bonds_at_the_saddle": "Ir–O 2.44 Å", "log10_prefactor": 12.7}, {"step": "IrO2* + O* → IrO3*", "rev-vdW-DF2": [1.4, 1.76, -5.0, -1.8, 0.5], "r²SCAN+rVV10": [1.52, 1.95, -7.1, -3.5, -0.9], "optB88-vdW": [1.39, 1.74, -4.8, -1.6, 0.7], "RPBE": [1.37, 1.66, -4.0, -0.9, 1.2], "bonds_at_the_saddle": "Ir–O 2.78 Å", "log10_prefactor": 13.7}]}]}, "competing_reactions": {"fastest_steps_of_each_reactant_and_ligand": {"Ir(acac)(CO)2*": [{"step": "Ir(acac)(CO)2* → Ir(acac)(CO)* + CO*", "rev-vdW-DF2": [-0.58, 0.02, 12.5, 12.6, 12.6], "r²SCAN+rVV10": [-0.63, 0.0, 12.7, 12.7, 12.7], "optB88-vdW": [-0.56, 0.01, 12.7, 12.7, 12.7], "RPBE": [-0.76, 0.0, 12.9, 12.9, 12.9], "bonds_at_the_saddle": "Ir–C 2.34 Å", "log10_prefactor": 12.7}, {"step": "Ir(acac)(CO)2* → Ir(CO)2* + acac*", "values": "as above"}, {"step": "Ir(acac)(CO)2* → Ir(CH3C(O)CC(CH3)O)(CO)2* + H*", "rev-vdW-DF2": [-0.46, 1.04, 4.2, 5.9, 7.1], "r²SCAN+rVV10": [-0.48, 1.1, 3.5, 5.3, 6.6], "optB88-vdW": [-0.38, 1.12, 3.3, 5.2, 6.5], "RPBE": [-0.58, 0.93, 5.3, 6.8, 7.9], "bonds_at_the_saddle": "C–H 1.52 Å", "log10_prefactor": 15.0}, {"step": "Ir(acac)(CO)2* → Ir(acac)(CO)2(g)", "rev-vdW-DF2": [4.36, 4.36, -28.1, -20.1, -14.4], "r²SCAN+rVV10": [5.1, 5.1, -36.0, -26.6, -20.0], "optB88-vdW": [4.24, 4.24, -26.9, -19.1, -13.6], "RPBE": [1.97, 1.97, -2.7, 0.9, 3.4], "log10_prefactor": 18.3}], "O2*": [{"step": "O2* → 2 O*", "values": "as above"}, {"step": "O2* → O2(g)", "rev-vdW-DF2": [2.56, 2.56, -10.3, -5.6, -2.4], "r²SCAN+rVV10": [2.52, 2.52, -9.8, -5.3, -2.1], "optB88-vdW": [2.58, 2.58, -10.4, -5.7, -2.5], "RPBE": [1.97, 1.97, -4.0, -0.4, 2.0], "log10_prefactor": 16.9}], "acac*": [{"step": "acac* → CH3C(O)CC(CH3)O* + H*", "rev-vdW-DF2": [-0.38, 0.55, 8.3, 9.2, 9.8], "r²SCAN+rVV10": [-0.44, 0.57, 8.1, 9.0, 9.7], "optB88-vdW": [-0.37, 0.57, 8.2, 9.1, 9.7], "RPBE": [-0.48, 0.51, 8.8, 9.6, 10.1], "bonds_at_the_saddle": "C–H 1.49 Å", "log10_prefactor": 14.1}, {"step": "acac* → CH3C(CH)O* + CH3CO*", "values": "as above"}, {"step": "acac* + O* → CH3C(O)CC(CH3)O* + OH*", "rev-vdW-DF2": [-0.09, 1.92, -6.7, -3.3, -0.9], "r²SCAN+rVV10": [-0.12, 2.01, -7.7, -4.1, -1.6], "optB88-vdW": [-0.11, 1.88, -6.3, -3.0, -0.6], "RPBE": [-0.2, 2.28, -10.5, -6.5, -3.6], "bonds_at_the_saddle": "C–H 1.32 Å, H–O 1.40 Å", "log10_prefactor": 13.6}], "CO*": [{"step": "CO* → CO(g)", "values": "as above"}, {"step": "CO* → C* + O*", "rev-vdW-DF2": [0.77, 2.07, -9.9, -6.1, -3.5], "r²SCAN+rVV10": [0.7, 2.1, -10.2, -6.4, -3.7], "optB88-vdW": [0.83, 2.17, -11.0, -7.0, -4.3], "RPBE": [1.08, 2.54, -14.8, -10.2, -7.0], "bonds_at_the_saddle": "C–O 1.97 Å", "log10_prefactor": 12.1}]}, "the_precursor_alone": {"about": "One dose and purge of the precursor on the clean face at 400 °C, in rev-vdW-DF2's simulation.", "gases_given_off_less_taken_up_per_nm2": {"CO(g)": 16, "H2(g)": 14, "Ir(acac)(CO)2(g)": -4.5, "CH2CO(g)": 1.8, "C2H2(g)": 0.34, "CH3CHO(g)": 0.13}, "left_on_each_nm2": {"C2*": 5.5}, "one_of_its_routes": "Ir(acac)(CO)2(g) → Ir(s) + 2 CH2CO(g) + 2 CO(g) + 3/2 H2(g) + 1/2 C2*", "steps": [{"step": "Ir(acac)(CO)2(g) → Ir(acac)(CO)2*", "values": "as above"}, {"step": "Ir(acac)(CO)2* → Ir(CO)2* + acac*", "values": "as above"}, {"step": "acac* → CH3C(CH)O* + CH3CO*", "values": "as above"}, {"step": "CH3C(CH)O* → CH3CO* + CH*", "values": "as above"}, {"step": "Ir(CO)2* → Ir(CO)* + CO*", "values": "as above"}, {"step": "CH3CO* → CH2CO* + H*", "times": "2", "values": "as above"}, {"step": "CH2CO* → CH2CO(g)", "times": "2", "rev-vdW-DF2": [2.22, 2.22, -6.1, -2.2, 0.6], "r²SCAN+rVV10": [2.44, 2.44, -8.5, -4.1, -1.1], "optB88-vdW": [2.17, 2.17, -5.6, -1.8, 0.9], "RPBE": [1.55, 1.55, 1.0, 3.7, 5.6], "log10_prefactor": 17.3}, {"step": "Ir(CO)* → Ir* + CO*", "values": "as above"}, {"step": "CO* → CO(g)", "times": "2", "values": "as above"}, {"step": "CH* → C* + H*", "times": "1/2", "values": "as above"}, {"step": "CH* + C* → CHC*", "times": "1/2", "rev-vdW-DF2": [-0.23, 1.12, 1.4, 3.5, 4.9], "r²SCAN+rVV10": [-0.16, 1.18, 0.8, 3.0, 4.5], "optB88-vdW": [-0.19, 1.12, 1.4, 3.4, 4.9], "RPBE": [-0.15, 1.17, 0.9, 3.0, 4.5], "bonds_at_the_saddle": "C–C 2.28 Å", "log10_prefactor": 13.3}, {"step": "CHC* → C2* + H*", "times": "1/2", "rev-vdW-DF2": [0.2, 1.07, 3.0, 4.9, 6.1], "r²SCAN+rVV10": [0.09, 1.04, 3.3, 5.1, 6.3], "optB88-vdW": [0.26, 1.13, 2.4, 4.3, 5.7], "RPBE": [0.26, 1.14, 2.4, 4.3, 5.6], "bonds_at_the_saddle": "C–H 1.53 Å", "log10_prefactor": 14.3}, {"step": "2 H* → H2*, with no saddle by assumption", "times": "3/2", "values": "as above"}, {"step": "H2* → H2(g)", "times": "3/2", "values": "as above"}, {"step": "Ir* → Ir(s)", "values": "as above"}]}, "by_thermodynamics": {"about": "Each reactant's most favourable overall reaction by itself or with the film, whatever its rate, among the calculated solids and this network's gases, by rev-vdW-DF2's free energy at 300 °C.", "Ir(acac)(CO)2": {"reaction": "Ir(acac)(CO)2(g) → Ir(s) + 13/4 C(s) + 2 CO2(g) + 7/4 CH4(g)", "electronic energy, and free energy at 200, 300 and 400 °C with each gas at 1 bar, in eV": {"rev-vdW-DF2": [-2.57, -4.21, -4.52, -4.82], "r²SCAN+rVV10": [-2.59, -4.23, -4.54, -4.84], "optB88-vdW": [-2.44, -4.08, -4.39, -4.69], "RPBE": [-2.17, -3.81, -4.12, -4.43]}, "agreement": "The functionals agree on the sign at 300 °C, where they differ by up to 0.42 eV, or 10% of its mean size."}, "O2": {"reaction": "Ir(s) + O2(g) → IrO2(s)", "electronic energy, and free energy at 200, 300 and 400 °C with each gas at 1 bar, in eV": {"rev-vdW-DF2": [-2.81, -1.81, -1.61, -1.41], "r²SCAN+rVV10": [-2.98, -1.98, -1.78, -1.58], "optB88-vdW": [-3.06, -2.06, -1.87, -1.67], "RPBE": [-1.8, -0.8, -0.61, -0.41]}, "agreement": "The functionals agree on the sign at 300 °C, where they differ by up to 1.26 eV, or 86% of its mean size."}}, "decomposition_in_the_gas": {"method": "Single points in Gaussian bases in our DFT code, on PBE0-D3(BJ) structures, for the single steps that a search with the learned potential OrbMol-v2 found likeliest. Saddles have transition-state theory's rates, and bonds that break without one a ceiling, from rejoining at every collision. The rates are for 10 Pa of the vapour in 100 Pa of N2, and are forward ones alone, so less is lost where the products rejoin. Surfaces, chains and routes of several steps aren't counted, and can be far faster. Against 5 measured rates of silanes' and aluminium alkyls' eliminations at high pressure, the rates were off by a mean factor of 18.1 in ωB97M-V, 19.8 in PBE0-D3(BJ) and 86.0 in r²SCAN-D4. As free-energy barriers, in ωB97M-V, 8 differences between them of over 0.2 eV (0.68 on average) were 29% off, and 100% had the right sign. So ωB97M-V missed our pass mark (tenfold, with differences under 50% off and 85% right in sign). No transition metal's rate was checked, nor the slowing at low pressure. These rates aren't in the simulation.", "Ir(acac)(CO)2": {"fastest_at_400_°C": "Ir(acac)(CO)2 → Ir(acac)(CO) + CO", "log10 of a ceiling on the calculated channels' forward rate per second at 200, 300 and 400 °C": {"ωB97M-V": [-11.7, -6.4, -2.7], "PBE0-D3(BJ)": [-14.8, -9.0, -5.0], "r²SCAN-D4": [-15.8, -9.8, -5.7], "ωB97M(2)": [-13.8, -8.1, -4.2], "CCSD(T)": [-12.9, -7.4, -3.6]}}, "O2": {"fastest_at_400_°C": "O2 → 2 O", "log10 of a ceiling on the calculated channels' forward rate per second at 200, 300 and 400 °C": {"ωB97M-V": [-48.3, -38.7, -32.0], "PBE0-D3(BJ)": [-49.1, -39.4, -32.5], "r²SCAN-D4": [-51.4, -41.2, -34.1], "ωB97M(2)": [-47.9, -38.4, -31.7], "CCSD(T)": [-45.8, -36.6, -30.2]}}}}, "simulated_growth": {"about": "Simulated every 25 °C. Growth is the metal's atoms a nm² in the last cycle, and counts from 0.15. It's unlimited, as in chemical vapour deposition, if it's over 30 or if a dose of the precursor by itself still deposits over a quarter as much after 200 to 1,900 s of it, on the shared steps, which lack any traps or routes that this cycle's add. That deposit may then still be changing, by tenfold or more. What one reactant deposits otherwise is named at about that share, and etching is a net loss of the metal. Such rates assume an endless supply of gas. Self-limited growth needn't be saturated, since the cycle may clear the residues that stop a reactant by itself. A window is where growth is self-limited, the metal's share of the deposit is within 9 at.% of the film's, the precursor doesn't go on depositing with its residues, and no foreign solid is named. One is named only if it's favoured at the end of every dose (in unlimited growth, of the precursor's), among the elements and the incomplete set of compounds, nearly all binary, that were calculated. The face also has to hold over one atom a nm² of each of its foreign elements, even if only in whole ligands, so a solid may be favoured within a window too. Of several, the one that gains most for each of its atoms is named, though another may be more stable. Where the cycles swing, and no solid passes that test in all of them, one that passes it in over half of them is named. All four functionals put every checked deposition from a halide, a carbonyl or RuO4 too far uphill, by about half of its enthalpy's mean size, so a lack of growth, or etching, may be false even where they agree.", "doubt": "In the model all sites are alike, and each fragment and top has the best place that was found, so on this face every site can act as the step's edge, and the terraces have no paths of their own. As the precursor lands, a ligand already lets go of much of its hold on the metal, so its binding includes that, and its first barriers aren't those of the whole molecule. Whether a search finds such a form is partly chance, and can make similar precursors' binding differ by over 2 eV. The precursor's carbon has no sink in the model's main runs, so any that stays shuts the face, and limits the growth by assumption. A lack of deposition by the precursor alone, or a window's upper end, is therefore no sign that it's stable. In the other limit, if its carbon can also become graphite with no barrier, which may be too easy, the precursor alone first goes on depositing at 200 °C in rev-vdW-DF2. Only bare C atoms and chains become graphite, so any other fragments can jam the face, and delay that by over 100 K. IrO2 or IrO3 leaves as fast as its vapour pressure in the model allows at 325 to 650 °C in rev-vdW-DF2; 500 to 650 °C in r²SCAN+rVV10; 325 to 650 °C in optB88-vdW. That rate is an upper bound, and the pressure can be several powers of ten off, so any etching, onset or end of growth there is unsure. Up to 400 °C the film is etched as IrO3 in only some functionals (400 °C in rev-vdW-DF2; 100 to 400 °C in RPBE), so that may be their error. At 100 °C that gas's vapour pressure is about 1e-16 Pa in rev-vdW-DF2, 1e-25 Pa in r²SCAN+rVV10, 1e-17 Pa in optB88-vdW and 1e3 Pa in RPBE. In rev-vdW-DF2 at 125 to 475 °C the cycles leave over 1.5 units of adsorbed oxide on each nm². It's crowded by its footprint, a rough rule on which the growth can depend strongly.", "rev-vdW-DF2": {"outcomes": {"50 to 125 °C": "no growth of Ir, with solid C favoured", "150 to 175 °C": "no growth of Ir, with solid IrO2 favoured", "200 to 375 °C": "self-limited growth", "400 to 650 °C": "etching"}, "°C": [100, 150, 200, 250, 300, 350, 400], "Ir in a cycle": [-0.013, 0.015, 1.1, 4.2, 5.3, 5.9, -0.34], "Ir from the precursor alone, with no sink for its carbon": [0, 0, 0, 0.0083, 0, 0.0052, 0.01], "Ir from the precursor alone, if its residues can form solids, and its carbon graphite, with no barrier": [0, 0.021, 5.5, 8.6, 17, 120, 1000], "still_changing_in_the_last_cycle": "150 °C", "earlier_cycles_that_did_grow_where_the_last_doesn't,_if_ten_or_more": {"175 °C": 13}, "C left in broken ligands by its first dose": [11, 19, 18, 14, 11, 11, 11], "at_175_°C_where_the_cycles_give_no_growth": {"left_on_each_nm2": {"CH3C(O)O*": 6.1, "O*": 5.4, "IrO3*": 2.7, "CH3C(CH)O*": 0.12}, "most_limiting_step": "CH3C(O)O* → CH2C(O)O* + H*, in the dose and purge of O2. Its barrier on the bare face is 1.41 eV. Made ten times faster both ways, it raises the growth a few cycles later from 0.0013 to 0.76, the most of 30 tried that pile up no residue. Over the last 20 of 200 more cycles the mean growth is 0.89 with that haste, and 0.0013 without."}}, "r²SCAN+rVV10": {"outcomes": {"50 to 125 °C": "no growth of Ir, with solid C favoured", "150 to 175 °C": "no growth of Ir, with solid IrO2 favoured", "200 °C": "self-limited growth, with solid C favoured", "225 to 575 °C": "self-limited growth", "600 °C": "unlimited growth, with solid C favoured", "625 to 650 °C": "etching"}, "°C": [100, 150, 200, 250, 300, 350, 400], "Ir in a cycle": [0.0088, 0.0058, 3.8, 4.2, 4.9, 6.1, 7.3], "Ir from the precursor alone, with no sink for its carbon": [0.011, 0, 0, 0.0056, 0.016, 0.0093, 0.019], "Ir from the precursor alone, if its residues can form solids, and its carbon graphite, with no barrier": [0.012, 0, 0.024, 5.7, 9.2, 27, 180], "still_changing_in_the_last_cycle": "125 °C", "C left in broken ligands by its first dose": [9.6, 12, 19, 18, 14, 12, 13], "at_175_°C_where_the_cycles_give_no_growth": {"left_on_each_nm2": {"O*": 4.5, "CH3C(CH)O*": 4.2, "IrO3*": 2.9, "CH3C(O)O*": 1.1}, "most_limiting_step": "CH2C(O)CC(CH)O* → CH2C(O)CCO* + CH*, in the dose and purge of O2. Its barrier on the bare face is 1.38 eV. Made ten times faster both ways, it raises the growth a few cycles later from 0.034 to 1.4, the most of 1 tried that pile up no residue. Over the last 20 of 200 more cycles the mean growth is 2 with that haste, and 0.0038 without."}}, "optB88-vdW": {"outcomes": {"50 to 100 °C": "no growth of Ir, with solid C favoured", "125 to 200 °C": "no growth of Ir, with solid IrO2 favoured", "225 °C": "self-limited growth, with solid IrO2 favoured", "250 to 275 °C": "self-limited growth", "300 to 450 °C": "unlimited growth, with solid C favoured", "475 to 650 °C": "etching"}, "°C": [100, 150, 200, 250, 300, 350, 400], "Ir in a cycle": [-0.017, 0.016, 0, 3.4, 7.9, 16, 33], "Ir from the precursor alone, with no sink for its carbon": [0, 0, 0.028, 0.29, 2.6, 8.1, 25], "Ir from the precursor alone, if its residues can form solids, and its carbon graphite, with no barrier": [0, 0, 0.03, 8.1, 15, 42, 290], "earlier_cycles_that_did_grow_where_the_last_doesn't,_if_ten_or_more": {"175 °C": 13}, "C left in broken ligands by its first dose": [12, 20, 19, 13, 12, 11, 11], "at_200_°C_where_the_cycles_give_no_growth": {"left_on_each_nm2": {"CH3C(O)O*": 6.1, "O*": 5.3, "IrO3*": 2.7, "CH3C(CH)O*": 0.078}, "most_limiting_step": "CH3C(O)O* → CH2C(O)O* + H*, in the dose and purge of O2. Its barrier on the bare face is 1.50 eV. Made ten times faster both ways, it raises the growth a few cycles later from 0.0025 to 1.1, the most of 28 tried that pile up no residue. Over the last 20 of 200 more cycles the mean growth is 1.1 with that haste, and 0.0025 without."}}, "RPBE": {"outcomes": {"50 to 75 °C": "no growth of Ir, with solid C favoured", "100 to 200 °C": "etching, with solid C favoured", "225 to 650 °C": "etching"}, "°C": [100, 150, 200, 250, 300, 350, 400], "Ir in a cycle": [-0.43, -1.9, -5.7, -440, -4600, -12000, -23000], "Ir from the precursor alone, with no sink for its carbon": [0, 0, 0, 0, 0, 0, 0], "Ir from the precursor alone, if its residues can form solids, and its carbon graphite, with no barrier": [0, 0, 2.6, 7.0, 36, 780, 11000], "C left in broken ligands by its first dose": [8.7, 14, 15, 12, 11, 11, 11], "at_75_°C_where_the_cycles_give_no_growth": {"left_on_each_nm2": {"O2*": 9.0, "H*": 4.9, "CH3C(CH)O*": 3.7, "CHC(C)O*": 1.0}}}, "rev-vdW-DF2, if every adsorbate crowds every other": {"50 to 100 °C": "no growth of Ir, with solid IrO2 favoured", "125 to 200 °C": "no growth of Ir, with solid C favoured", "225 to 300 °C": "no growth of Ir, with solid IrO2 favoured", "325 °C": "no growth of Ir, with solid C favoured", "350 °C": "self-limited growth", "375 °C": "unlimited growth, with solid C favoured", "400 to 650 °C": "etching"}}, "one_simulated_cycle": {"about": "Cycle 3 of rev-vdW-DF2's simulation at 300 °C, on each nm². Only the largest amounts are given.", "doses": [{"dose": "Ir(acac)(CO)2", "gases_given_off_less_taken_up": {"CO(g)": 20, "H2(g)": 14, "Ir(acac)(CO)2(g)": -5.4, "CO2(g)": 3.5, "H2O(g)": 3.2, "CH2CO(g)": 1.3, "C2H2(g)": 0.13}, "left_after_its_purge": {"C2*": 5.2, "O*": 0.58, "CHC*": 0.12, "H*": 0.094}}, {"dose": "O2", "gases_given_off_less_taken_up": {"O2(g)": -16, "CO2(g)": 11, "H2O(g)": 0.11, "CO(g)": 0.027, "IrO3(g)": 0.02}, "left_after_its_purge": {"IrO3*": 2.4, "IrO2*": 1.4, "O*": 1.2}}]}, "simulated_window_up_to_400_°C": {"rev-vdW-DF2": "200 to 375 °C", "r²SCAN+rVV10": "225 to 400 °C", "optB88-vdW": "250 to 275 °C", "RPBE": "none", "agreement": "The functionals disagree on whether there is one.", "rev-vdW-DF2, if every adsorbate crowds every other": "350 °C", "what the precursor's own deposition leaves of each window if its carbon can also become graphite with no barrier": {"rev-vdW-DF2": "none", "r²SCAN+rVV10": "none", "optB88-vdW": "none"}, "caveat": "Within rev-vdW-DF2's window, a long dose of the precursor by itself favours solid C. It might go on decomposing on that solid, which the model can't show, so a real window may end far lower.", "solids_within_a_cycle": "At 300 °C rev-vdW-DF2 favours solid C after Ir(acac)(CO)2, by 1.11 eV an atom; and IrO2 after O2, by 0.42 eV an atom. The model keeps such atoms on top, for another dose to remove, so a real film may be less pure, or that solid.", "self-limited growth, without the window's other conditions": {"rev-vdW-DF2": "200 to 375 °C", "r²SCAN+rVV10": "200 to 400 °C", "optB88-vdW": "225 to 275 °C", "RPBE": "none"}}}